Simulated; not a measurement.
{"what": "the C 1s and Si 2p XPS lines at a defect", "defect": "interstitial H", "place": "2.9 Å into the 4H-SiC from interface 1, 4H-SiC(1-100) under SiO₂", "stack": "SiO₂ on 4H-SiC(1-100)", "series": ["XPS lines: interstitial H in a stack of SiO₂ on 4H-SiC(1-100), by its depth at interface 1, 4H-SiC(1-100) under SiO₂"], "model": "The clean cell has 265 atoms and is 12.3 × 10.1 Å in the plane. It repeats 13 Å of 4H-SiC and 12 Å of amorphous SiO₂, with no vacuum. In the plane the 4H-SiC has r²SCAN's lattice constant (a = 3.078 Å). The film is one small, fully bonded network of about 2.2 g/cm³, which stands in for the glass. Interface 1 has seven Si–O, four C–Si and three C–O bonds to the film. Interface 2 has seven Si–O, five C–Si and two C–O bonds to the film. The cell is one of 48 networks that were annealed by switching bonds under a model of springs, with four H atoms on chosen sorts of site. The learned potential PET-MAD relaxed the lowest, and r²SCAN chose among eight for a low energy, a clean gap, a small field in the channel and a usual density. The cell was aged until 47 anneals and pushes with PET-MAD proposed nothing that r²SCAN put 0.01 eV lower. r²SCAN then relaxed its atoms and its period. A real interface has many local structures, and this is only one.", "method": "XPS binding energies by ΔSCF in VASP 6.6.1, with plane waves to 420 eV and PAW potentials, in the screened hybrid HSE06, the meta-GGA r²SCAN and the GGA PBEsol, each self-consistent. A binding energy is the total energy with one core electron taken from one atom, less the ground state's, with the atoms held. The valence electrons relax about the hole. The hole is spherical and has no spin, and the other core electrons are frozen, so there are no multiplets, spin–orbit splittings, satellites or widths. The structures were relaxed beforehand in our DFT code's HSE06. The runs have the one k-point (¼, ¼, ¼). The electron leaves the cell, and the hole's periodic images are removed by this study's own solution of Komsa and Pasquarello's model, with the layers' calculated optical permittivities. That leaves a lone hole at its nearest interface, with the thick layer on each side going on for ever, and with any layer of under 8.5 Å between them as it is. No layer has free carriers. The defect has the lowest form that a search found near its site, from starts that were built by rule or proposed by learned potentials. It's named as it was built, and its bonds show what it became. Only a few of the added and near atoms have a hole. Most near ones were picked for a bond to an added atom or for the largest change of their potential in our DFT code, so they aren't typical. Each charge has the spin that a search for lower electronic states found in our DFT code, and keeps it with the hole. Of the charges that stayed at the defect, those given are up to three that HSE06 has lowest as the Fermi level crosses the gap of 4H-SiC, with the one at its top, and the neutral one of a bare O vacancy. None under −4 was tried, and those over +4 only for some impurities and added protons. The defect's own images are removed by that model too, with static permittivities, and its cell is lined up with the clean stack at the far atoms. The PAW files are C, H, O and Si_GW. VASP's warning from BRMIX comes once, as a charged cell's run starts from neutral atoms' densities, and is harmless there. Where mixing didn't settle, a run went on by direct minimisation, and any error from FEXCP is that first try's.", "known_errors": "Against measurements, this study's HSE06 values (r²SCAN's at metals) were off on average by 0.32 eV (28.4%) in 55 shifts of atoms at interfaces or defects (with the right sign in 50 of the 51 of 0.3 eV or more), 0.33 eV (12.1%) in 16 shifts between layers (with the right sign in 16 of the 16 of 0.3 eV or more) and 0.42 eV (42% of a typical shift of 1 eV) in 38 lines counted from another element's or from a metal's Fermi level. Our marks are 25% with nine right signs in ten for each of the first two groups, and 0.5 eV for the third. By those, the first misses. Without GeO₂'s values, whose miss led us to change Ge's PAW file, the first group was 0.29 eV (26.6%) off, and the first misses. 49 more measured values have no calculated one. A measured peak's assignment to a bonding is itself often inferred, and some were measured on another shell, as Ga's and Ge's 3d. Of the shifts in the first two groups, Si's 36 were 0.20 eV (10.8%) off. As a test of the frozen core, HSE06's shifts between gas molecules were set against all-electron ΔSCF in PySCF: C 1s was, on average over 6 shifts, 0.09 eV (2%) off, mostly too large; Si 2p was, on average over 5 shifts, 0.26 eV (12%) too large. In r²SCAN, a cell of twice the area moved six shifts in three clean stacks by up to 0.04 eV (4% of a shift of 1 eV), and a 4 × 4 mesh of k-points by up to 0.01. A shift between two layers includes this model's interface dipole. Its error can only be judged from the band offsets, which have the functional's own error too. Over this study's defects the size checks average 0.02, 0.03 and 0.07 eV at charges 0, ±1 and ±2 (about 9, 3 and 6% of the initial-state changes), though far-reaching forms have none. At ±3 and ±4, where few have one, the correction for the defect's images averages 0.4 eV (25%). No higher charge has one, so those are the least sure. ", "notes": ["A hole and its periodic images can pull an empty level under the filled ones, and the lowest state then has electrons in that level, which sudden photoemission need not put there. Where that happened or was likely, or the run didn't settle, the value is instead that of the state which direct minimisation reaches from the ground state's orbitals, with no empty bands, of which VASP warns. That is so in r²SCAN for Si131 in charge +1.", "No value is given where the far atoms' levels don't move as a lone hole would move them, so that its images can't be removed. That is so in PBEsol for Si131 in charge +1."], "conventions": "A shift is positive where the binding energy is higher, and counts from a layer's mean line in the clean stack: C 1s and Si 2p from that of the 4H-SiC. A mean line is that of the layer's regular inner atoms, with their mean initial state and the mean screening of up to three of them. A shift's initial-state part is that of the core's Kohn–Sham level in the ground state, and its final-state part is the rest, which comes from how the hole is screened. Each binding energy is calculated as a difference from the same line in a gas, and put on an absolute scale by the measured C 1s at 290.91 eV in CH₄ (as given in Huang, J. Chem. Theory Comput., 20, 7990, 2024) and Si 2p at 107.3 eV in SiH₄ (as given in Ozaki, arXiv:1607.05544, 2016). A shift uses no measured value. The valence edge of 4H-SiC is its bulk's, at the layer's middle in the clean stack, in each functional's own bands, and a crystal's includes spin–orbit coupling. Its distance from this cell's last filled level is our DFT code's, with r²SCAN's for PBEsol. A measurement from the Fermi level is higher by that level's height over the edge. An IAO charge is an atom's charge in our DFT code's intrinsic atomic orbitals, in HSE06, without the hole. Atoms keep their numbers in the clean stack. A depth counts from the plane that divides two layers, which an interface's own atoms can lie on either side of. Both interfaces are 4H-SiC(1-100) under SiO₂. Added atoms follow the last. A change is an atom's binding energy with the defect, less its own in the clean stack. Places in Å count from the defect's centre, with z across the layers. A size check is what a cell of twice the area, relaxed again, would add to a line's initial-state part, going by the potential at that atom in our DFT code's HSE06. The values don't include it.", "mean_lines_of_the_clean_stack": [{"line": "Si 2p", "layer": "4H-SiC", "inner_atoms": 40, "of_which_a_hole_counts_in_the_mean": 1, "shift_eV": "the zero", "Si 2p binding energy from the valence edge of 4H-SiC, eV": {"HSE06": 99.23, "r²SCAN": 99.6, "PBEsol": 99.8}, "standard_deviation_of_their_initial_state_shifts_in_PBEsol_eV": 0.05, "slope_of_the_layer's_initial_state_shifts_along_z_in_PBEsol_eV_per_nm": 0.02, "part of the line that is screening by the other layers, in the continuum model, eV": 0.04}, {"line": "C 1s", "layer": "4H-SiC", "inner_atoms": 40, "of_which_a_hole_counts_in_the_mean": 1, "shift_eV": "the zero", "C 1s binding energy from the valence edge of 4H-SiC, eV": {"HSE06": 281.51, "r²SCAN": 281.82, "PBEsol": 282.28}, "standard_deviation_of_their_initial_state_shifts_in_PBEsol_eV": 0.06, "slope_of_the_layer's_initial_state_shifts_along_z_in_PBEsol_eV_per_nm": 0.02, "part of the line that is screening by the other layers, in the continuum model, eV": 0.04}, {"line": "Si 2p", "layer": "amorphous SiO₂", "inner_atoms": 17, "of_which_a_hole_counts_in_the_mean": 3, "shift_eV": {"HSE06": 2.61, "r²SCAN": 2.68, "PBEsol": 2.49}, "Si 2p binding energy from the valence edge of 4H-SiC, eV": {"HSE06": 101.84, "r²SCAN": 102.28, "PBEsol": 102.3}, "standard_deviation_of_their_initial_state_shifts_in_PBEsol_eV": 0.27, "slope_of_the_layer's_initial_state_shifts_along_z_in_PBEsol_eV_per_nm": 0.3, "part of the line that is screening by the other layers, in the continuum model, eV": -0.21}], "the_same_atoms_in_the_clean_stack": [{"atom": "C108", "place": "3.7 Å into the 4H-SiC from interface 1", "bonds_angstrom": {"Si100": 1.886, "Si106": 1.891, "Si99": 1.895, "Si131": 1.915}, "iao_charge": -1.05, "C 1s shift, eV": {"HSE06": 0.09, "r²SCAN": 0.08, "PBEsol": 0.08}, "parts_of_PBEsol's_shift_eV": {"initial_state": 0.09, "final_state": -0.01}}, {"atom": "Si100", "place": "4.7 Å into the 4H-SiC from interface 1", "bonds_angstrom": {"C115": 1.868, "C83": 1.876, "C108": 1.886, "C102": 1.892}, "iao_charge": 1.06, "Si 2p shift, eV": {"HSE06": -0.03, "r²SCAN": -0.03, "PBEsol": -0.03}, "parts_of_PBEsol's_shift_eV": {"initial_state": -0.05, "final_state": 0.02}}, {"atom": "Si131", "place": "1.9 Å into the 4H-SiC from interface 1", "bonds_angstrom": {"C143": 1.894, "C133": 1.894, "C144": 1.908, "C108": 1.915}, "iao_charge": 1.06, "Si 2p shift, eV": {"HSE06": 0.31, "r²SCAN": 0.29, "PBEsol": 0.28}, "parts_of_PBEsol's_shift_eV": {"initial_state": 0.21, "final_state": 0.07}}], "with_the_defect": [{"charge": "+1", "net_spin_moment_mu_B": 0, "Fermi levels at which our DFT code's HSE06 has it lowest of the charges that stayed at the defect, in eV over the valence edge of 4H-SiC where that layer comes nearest, in a gap of 3.13 eV": [0.0, 1.89], "place": "2.9 Å into the 4H-SiC from interface 1", "new_bonds_angstrom": {"C108–H266": 1.09, "Si131–H266": 1.73}, "broken_bonds_angstrom": {"C108–Si131": 2.74}, "atoms_with_a_hole": [{"atom": "C108", "which": "bonded to the added H", "place": "4.0 Å into the 4H-SiC from interface 1", "bonds_angstrom": {"H266": 1.092, "Si99": 1.875, "Si106": 1.875, "Si100": 1.878}, "iao_charge": -0.92, "C 1s shift, eV": {"HSE06": 0.98, "r²SCAN": 0.97, "PBEsol": 0.84}, "parts_of_PBEsol's_shift_eV": {"initial_state": 0.81, "final_state": 0.03}, "change_eV": {"HSE06": 0.89, "r²SCAN": 0.89, "PBEsol": 0.77}, "parts_of_PBEsol's_change_eV": {"initial_state": 0.72, "final_state": 0.05}, "size_check_eV": 0.0}, {"atom": "Si100", "which": "2.6 Å from the defect's centre", "place": "4.7 Å into the 4H-SiC from interface 1", "bonds_angstrom": {"C83": 1.864, "C115": 1.866, "C108": 1.878, "C102": 1.885}, "iao_charge": 1.07, "Si 2p shift, eV": {"HSE06": 0.43, "r²SCAN": 0.42, "PBEsol": 0.38}, "parts_of_PBEsol's_shift_eV": {"initial_state": 0.35, "final_state": 0.03}, "change_eV": {"HSE06": 0.46, "r²SCAN": 0.46, "PBEsol": 0.42}, "parts_of_PBEsol's_change_eV": {"initial_state": 0.4, "final_state": 0.02}, "size_check_eV": 0.01}, {"atom": "Si131", "which": "bonded to the added H", "place": "1.4 Å into the 4H-SiC from interface 1", "bonds_angstrom": {"H266": 1.735, "C144": 1.815, "C133": 1.825, "C143": 1.863}, "iao_charge": 1.16, "Si 2p shift, eV": {"HSE06": 1.81, "r²SCAN": 1.65}, "change_eV": {"HSE06": 1.5, "r²SCAN": 1.35}, "size_check_eV": 0.01}], "near_atoms_angstrom": {"H266": [0.0, 0.0, 0.0], "C108": [0.23, -0.16, -1.06], "Si131": [0.35, 0.74, 1.53], "C143": [-1.31, -0.06, 1.81], "Si106": [0.24, -2.03, -0.97], "Si99": [-1.34, 0.55, -1.79], "Si100": [1.8, 0.56, -1.79], "C133": [0.34, 2.49, 1.0], "C144": [1.9, -0.09, 1.96], "Si141": [-1.3, -1.97, 1.63], "C124": [-1.29, -2.61, -0.07], "C107": [-2.85, -0.07, -0.83], "Si129": [-2.86, 0.59, 0.94], "C127": [1.75, -2.57, -0.02], "Si142": [1.71, -1.98, 1.74], "Si110": [0.28, 3.05, -0.84], "C101": [-1.29, 2.44, -1.71]}, "PBEsol's initial-state changes of the near atoms' lines, with no hole, eV": {"C108 1s": 0.72, "Si131 2p": 1.38, "C143 1s": 0.93, "Si106 2p": 0.34, "Si99 2p": 0.31, "Si100 2p": 0.4, "C133 1s": 0.8, "C144 1s": 0.86, "Si141 2p": 0.55, "C124 1s": 0.46, "C107 1s": 0.47, "Si129 2p": 0.58, "C127 1s": 0.5, "Si142 2p": 0.64, "Si110 2p": 0.58, "C101 1s": 0.43}}, {"charge": "−1", "net_spin_moment_mu_B": 0, "Fermi levels at which our DFT code's HSE06 has it lowest of the charges that stayed at the defect, in eV over the valence edge of 4H-SiC where that layer comes nearest, in a gap of 3.13 eV": [1.9, 3.13], "place": "5.5 Å into the 4H-SiC from interface 1", "new_bonds_angstrom": {"Si66–H266": 1.78, "Si99–H266": 1.79, "Si100–H266": 1.74}, "atoms_with_a_hole": [{"atom": "C108", "which": "2.3 Å from the defect's centre", "place": "3.7 Å into the 4H-SiC from interface 1", "bonds_angstrom": {"Si106": 1.86, "Si131": 1.878, "Si100": 1.895, "Si99": 1.904}, "iao_charge": -1.07, "C 1s shift, eV": {"HSE06": -0.66, "r²SCAN": -0.66, "PBEsol": -0.6}, "parts_of_PBEsol's_shift_eV": {"initial_state": -0.58, "final_state": -0.02}, "change_eV": {"HSE06": -0.75, "r²SCAN": -0.74, "PBEsol": -0.68}, "parts_of_PBEsol's_change_eV": {"initial_state": -0.67, "final_state": -0.01}, "size_check_eV": -0.02}, {"atom": "Si100", "which": "bonded to the added H", "place": "4.7 Å into the 4H-SiC from interface 1", "bonds_angstrom": {"H266": 1.743, "C83": 1.885, "C108": 1.895, "C102": 1.899, "C115": 1.946}, "iao_charge": 1.04, "Si 2p shift, eV": {"HSE06": -0.66, "r²SCAN": -0.66, "PBEsol": -0.63}, "parts_of_PBEsol's_shift_eV": {"initial_state": -0.59, "final_state": -0.04}, "change_eV": {"HSE06": -0.63, "r²SCAN": -0.63, "PBEsol": -0.6}, "parts_of_PBEsol's_change_eV": {"initial_state": -0.54, "final_state": -0.06}, "size_check_eV": -0.02}, {"atom": "Si131", "which": "3.7 Å from the defect's centre", "place": "1.9 Å into the 4H-SiC from interface 1", "bonds_angstrom": {"C108": 1.878, "C143": 1.897, "C133": 1.901, "C144": 1.909}, "iao_charge": 1.06, "Si 2p shift, eV": {"HSE06": -0.17, "r²SCAN": -0.18, "PBEsol": -0.17}, "parts_of_PBEsol's_shift_eV": {"initial_state": -0.23, "final_state": 0.06}, "change_eV": {"HSE06": -0.48, "r²SCAN": -0.47, "PBEsol": -0.45}, "parts_of_PBEsol's_change_eV": {"initial_state": -0.44, "final_state": -0.01}, "size_check_eV": -0.02}], "near_atoms_angstrom": {"H266": [0.0, 0.0, 0.0], "Si100": [1.43, -0.59, 0.81], "Si66": [0.0, -0.59, -1.67], "Si99": [-1.45, -0.59, 0.86], "C101": [-1.55, 1.3, 0.91], "C102": [1.57, 1.31, 0.88], "C68": [0.01, 1.31, -1.81], "C76": [-1.59, -1.29, -0.9], "C83": [1.58, -1.29, -0.94], "C108": [0.01, -1.29, 1.85], "Si110": [0.03, 1.9, 1.77], "Si78": [-1.53, 1.91, -0.88], "Si85": [1.54, 1.91, -0.89], "Si106": [0.0, -3.14, 1.71], "Si69": [3.07, -0.63, -1.79], "Si65": [-3.1, -0.63, -1.76], "Si81": [1.54, -3.15, -0.92], "Si131": [0.05, -0.63, 3.61]}, "PBEsol's initial-state changes of the near atoms' lines, with no hole, eV": {"Si100 2p": -0.54, "Si66 2p": -0.52, "Si99 2p": -0.52, "C101 1s": -0.43, "C102 1s": -0.45, "C68 1s": -0.42, "C76 1s": -0.67, "C83 1s": -0.69, "C108 1s": -0.67, "Si110 2p": -0.36, "Si78 2p": -0.35, "Si85 2p": -0.35, "Si106 2p": -0.41, "Si69 2p": -0.43, "Si65 2p": -0.42, "Si81 2p": -0.42}}], "agreement_of_the_functionals_on_the_changes": {"margin": 0.1, "all methods": {"on_each_atom's_sign": {"agree": 6, "disagree": 0}, "on_each_pair's_order": {"agree": 14, "disagree": 0, "too_close_to_tell": 1}}, "r²SCAN against HSE06": {"on_each_atom's_sign": {"agree": 6, "disagree": 0}, "on_each_pair's_order": {"agree": 15, "disagree": 0}, "mean_difference": -0.0217, "mean_absolute_difference_as_percent_of_the_mean_size": 3.6, "mean_absolute_difference_in_changes_between_atoms_as_percent_of_their_mean_size": 5.0}, "PBEsol against HSE06": {"on_each_atom's_sign": {"agree": 5, "disagree": 0}, "on_each_pair's_order": {"agree": 9, "disagree": 0, "too_close_to_tell": 1}, "mean_difference": -0.006, "mean_absolute_difference_as_percent_of_the_mean_size": 9.0, "mean_absolute_difference_in_changes_between_atoms_as_percent_of_their_mean_size": 10.3}}, "median minutes for one hole on 32 CPUs, with each functional starting from the last one's orbitals": {"PBEsol": 2.8, "r²SCAN": 3.6, "HSE06": 17.8}, "run_times": ["single points of the ground state in VASP, in PBEsol, then r²SCAN, then HSE06, 3 runs (265 to 266 atoms): 1,648 to 2,223 s each on 32 vCPUs (AMD EPYC).", "single points with a core hole in VASP, in PBEsol, then r²SCAN, then HSE06, 14 runs (265 to 266 atoms): 981 to 2,044 s each on 32 vCPUs (AMD EPYC, Intel Xeon).", "single points with a core hole in VASP, in PBEsol, then r²SCAN (266 atoms): 660 s on 32 vCPUs (AMD EPYC).", "single points with a core hole and no empty bands in VASP, from PBEsol's ground state, in PBEsol, then r²SCAN (266 atoms): 404 s on 32 vCPUs (AMD EPYC)."]}